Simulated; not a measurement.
{"formula": "Ta2NbSe2S4", "space_group": "P3m1", "property": "plasma frequency and Fermi velocity", "method": {"name": "r²SCAN+rVV10", "program": "The DFT code and BoltzTraP2 26.3.1", "known_error": "In our tests on 28 metals, its plasma frequencies missed the measured ones by 13% in the median and were mostly too high, most of all in the magnets Fe and FeSn, at 1.7 and 2.6 times the measured."}, "notes": ["BoltzTraP2 interpolated the bands from 347 irreducible k-points. The sums over the Fermi surface are at 300 K, without spin–orbit coupling. The plasma frequency is Drude's, unscreened. All electrons are taken to have one mean free path λ, which isn't calculated. Correlations that make electrons heavier are left out.", "These are the figures of the magnetic order that is given, and can change much with that order.", "The remaining notes are on the crystal's structure and ground state.", "r²SCAN+rVV10 can give a metal moments that are too large, or that the real one lacks, and can choose the wrong order."], "caution": "The crystal's structure or ground state is in some doubt; see the notes after the results.", "values": {"plasma_frequency_eV": 1.82, "rms_fermi_velocity_1e5_m_per_s": 2.52, "resistivity_times_mean_free_path_1e-16_ohm_m2": 43.0, "lowest_plasma_frequency_eV": 0.82, "highest_plasma_frequency_eV": 2.15, "resistivity_times_mean_free_path_along_best_axis_1e-16_ohm_m2": 31.5, "resistivity_times_mean_free_path_along_worst_axis_1e-16_ohm_m2": 163, "spin_polarisation_of_current_percent": 24}, "structure": {"cell": {"a": 3.37, "c": 19.372}, "sites": [["Ta", "1a", 0, 0, 0], ["Ta", "1b", "1/3", "2/3", 0.3166], ["Nb", "1a", 0, 0, 0.6455], ["Se", "1b", "1/3", "2/3", 0.5576], ["Se", "1b", "1/3", "2/3", 0.7334], ["S", "1a", 0, 0, 0.2371], ["S", "1a", 0, 0, 0.3963], ["S", "1b", "1/3", "2/3", 0.0796], ["S", "1b", "1/3", "2/3", 0.9203]], "relaxed_in": "r²SCAN+rVV10", "starting_structure": "a calculated one from the Alexandria database"}, "ground_state": {"method": "r²SCAN+rVV10", "program": "dft", "energy_above_hull_meV_per_atom": 22, "magnetic_order": "ferromagnetic", "kind_of_order_is_decided_in_this_method": false}, "notes_on_the_results": {"notes": ["The plasma frequency is 2.15 eV in the ab plane and 0.82 along c, with a root mean square of 1.82.", "The resistivity times λ is 31.5 × 10⁻¹⁶ Ω m² in the ab plane and 163 along c, with a harmonic mean of 43.0.", "The mean plasma frequency is 1.43 eV for the majority spin and 1.12 eV for the minority spin, which add in squares. In these sums the two spins have 0.12 and 0.30 states per eV and atom, with root-mean-square velocities of 3.66 and 1.86 × 10⁵ m/s. With one relaxation time, the current's spin polarisation is 24%, in favour of the majority spin.", "The remaining notes are on the crystal's structure and ground state.", "The magnetic order is undecided, since the lowest states are too close to rank with confidence."]}, "run_times": {"this_property": ["r²SCAN+rVV10 single point with band energies, 5 runs (9 atoms, 450 k-points, spin-polarised): from 20 s (bands at 48 k-points) to 46 s (bands at 320 k-points) on 16 vCPUs (AMD EPYC), summing to 2.8 min.", "BoltzTraP2, band interpolation and Boltzmann transport, 3 runs (9 atoms, 7 bands): from 3 s (48 irreducible k-points) to 5 s (347 irreducible k-points) on 4 vCPUs (AMD EPYC), summing to 11 s.", "Together these used 46 vCPU-minutes."]}}